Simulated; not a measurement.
{"formula": "MnSn2SbSe5", "space_group": "Cmc2_1", "property": "band gap and magnetic moments under pressure", "method": {"name": "r²SCAN+rVV10, from cells of slightly less and more volume with the shape and atoms relaxed, at 0 K", "program": "dft", "known_error": "In our tests of r²SCAN on nine mostly stiff crystals without moments, the gap's dE/d ln V was on average 1.0 eV from the measured one and its dE/dP 7 meV per GPa, though a soft crystal's error per GPa can be many times that, and those tests say nothing of a magnet's slopes."}, "notes": ["The slopes leave out spin–orbit coupling, which can change them.", "The remaining notes are on the crystal's structure and ground state.", "r²SCAN+rVV10 can choose the wrong magnetic order, or give one to a crystal that really has none."], "caution": "Some of these results are doubtful; see the notes after them.", "structure": {"cell": {"a": 4.024, "b": 17.89, "c": 12.804}, "sites": [["Mn", "4a", 0, 0.0339, 0], ["Sn", "4a", 0, 0.3725, 0.1682], ["Sn", "4a", 0, 0.3916, 0.781], ["Sb", "4a", 0, 0.2832, 0.4576], ["Se", "4a", 0, 0.021, 0.676], ["Se", "4a", 0, 0.0979, 0.4347], ["Se", "4a", 0, 0.156, 0.0934], ["Se", "4a", 0, 0.2354, 0.8033], ["Se", "4a", 0, 0.4226, 0.3908]], "relaxed_in": "r²SCAN+rVV10", "starting_structure": "a calculated one from the Alexandria database"}, "values": {"gap_slope_with_pressure_meV_per_GPa": 11.7, "gap_slope_with_log_volume_eV": -0.38, "least_direct_gap_slope_with_log_volume_eV": -1.12, "log_moment_slope_with_log_volume": 0.3, "hydrostatic_bulk_modulus_GPa": 32.2}, "ground_state": {"method": "r²SCAN+rVV10", "program": "dft", "energy_above_hull_meV_per_atom": 66, "band_gap_eV": 0.18, "band_gap_with_spin_orbit_eV": 0.15, "magnetic_order": "antiferromagnetic"}, "notes_on_the_results": {"notes": ["With 1% less and more volume (steps of 0.01 in ln V), and the shape and atoms relaxed, in the same magnetic order, the pressure changes by +0.33 and −0.31 GPa, which is a bulk modulus of 32.2 GPa. Each 1% of volume changes a by 0.22%, b by 0.33% and c by 0.46%.", "The r²SCAN+rVV10 gap changes by +5 meV when squeezed and by −3 meV when stretched, so dE/d ln V is −0.38 eV and dE/dP is 11.7 meV per GPa.", "The least direct gap changes by +11 meV when squeezed and by −11 meV when stretched, so its dE/d ln V is −1.12 eV and its dE/dP is 34.7 meV per GPa.", "The integral of the spin density's size, which is 0.51 μB per atom, changes by −0.30% when squeezed and by +0.29% when stretched, so d ln m/d ln V is 0.30.", "Its elastic constants didn't settle whether the structure is mechanically stable, and these results are for it with its symmetry kept.", "A slope of under 1 eV in the volume is within the method's error, so even its sign is unsure.", "The remaining notes are on the crystal's structure and ground state.", "The ground state's band edges weren't searched for again with spin–orbit coupling, so its gap with that may be too wide.", "Calculated moments can open a gap as narrow as this crystal's in one that is really a metal, as r²SCAN's do in TaSe₂, though a real gap may also be wider."]}, "run_times": {"this_property": ["r²SCAN+rVV10 relaxation in a fixed cell, 9 runs (36 atoms, 48 k-points, spin-polarised): from 38 s (1 step) to 6.0 min (8 steps) on 16 vCPUs, summing to 31 min.", "r²SCAN+rVV10 single point with band energies, 3 runs (36 atoms, 48 k-points, bands at 82 k-points, spin-polarised): 4.9 to 6.0 min each on 16 vCPUs (Intel Xeon), summing to 16 min.", "Together these used 13 vCPU-hours."]}}